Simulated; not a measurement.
{"formula": "Ti5Sn", "space_group": "Cmmm", "property": "orbital make-up of the electronic states", "method": {"name": "r²SCAN, with Löwdin's projections of the states", "program": "our DFT code", "known_error": "In our tests on 61 crystals, our DFT code and VASP agreed within 0.05 eV on a centre and 1 point on a share nine times in ten, but another choice of orbitals often changes a share by 10 to 60% of itself, and typically moves a centre by 0.1 eV, or by 0.3 for an early metal's d and 0.7 for a metal's p."}, "notes": ["Our DFT code projects the states on free atoms' orbitals, made orthogonal by Löwdin's method, and our own script averages over energy, so counts and shares are approximate.", "A shell's centre is the mean energy of the middle 80% of its filled states, over all its element's atoms, and its marks are the means around their 10% and 90% points. Its count includes its share of the bonds, so a formally empty shell has one too.", "Energies are from the Fermi level, and states are counted down to −17 eV. A shell may have gaps between its marks, so its centre is a mean and needn't be a level. Weight in a distant band can pull a mark far out, and the centre too.", "Densities of states are of both spins, and are converged to about 5%, except beside narrow peaks and in dips. Those at the Fermi level are averaged over about 0.1 eV, so beside a steep edge they take in its tail.", "The rest of the states lies in shells that aren't named, such as most elements' outer s, or in no orbital, as between the atoms. Most metals' empty p shells aren't projected on, so their neighbours' counts and shares take in part of that weight.", "These states are calculated without spin–orbit coupling, which would split Sn 5p.", "The remaining notes are on the crystal's structure and ground state.", "r²SCAN can give a metal moments that are too large, or that the real one lacks, and can choose the wrong order."], "structure": {"cell": {"a": 4.063, "b": 13.186, "c": 4.02}, "sites": [["Ti", "2a", 0, 0, 0], ["Ti", "4i", 0, 0.3269, 0], ["Ti", "4j", 0, 0.1744, 0.5], ["Sn", "2c", 0.5, 0, 0.5]], "relaxed_in": "r²SCAN", "starting_structure": "a calculated one from the Alexandria database"}, "values": {"filled_shells": {"Ti 3d": {"electrons_per_atom": 2.9, "centre_eV": -1.33, "lower_mark_eV": -2.9, "upper_mark_eV": -0.4}, "Sn 5s": {"electrons_per_atom": 1.4, "centre_eV": -8.28, "lower_mark_eV": -9.2, "upper_mark_eV": -5.3}, "Sn 5p": {"electrons_per_atom": 3.4, "centre_eV": -3.1, "lower_mark_eV": -4.8, "upper_mark_eV": -1.2}}, "states_at_the_fermi_level_per_eV_per_atom": 0.6, "mean_states_per_eV_per_atom_in_ranges_from_the_fermi_level": {"−1.5 to 0 eV": 1.13, "−0.3 to 0 eV": 0.61, "0 to 0.3 eV": 0.9, "0 to 1.5 eV": 1.25}, "shares_at_the_fermi_level_percent": {"Ti 3d": 89, "Sn 5p": 3, "the rest": 8}, "states_at_the_fermi_level_per_eV_per_atom_of_its_element": {"Ti 3d": 0.64, "Sn 5s": 0.006, "Sn 5p": 0.099}}, "ground_state": {"method": "r²SCAN", "program": "our DFT code", "energy_above_hull_meV_per_atom": 19, "magnetic_order": "antiferromagnetic"}, "notes_on_the_results": {"notes": ["Within 1.5 eV of the Fermi level the density of states, per eV and atom and averaged over about 0.1 eV, is highest (1.92) at the upper end of that range. Within 1.5 eV of the Fermi level it is lowest (0.55) at −0.05 eV."]}, "run_times": {"this_property": ["Our DFT code, r²SCAN single point with density of states (12 atoms, 10×10×10 k-mesh, 18×18×18 k-mesh for the density of states, spin-polarised): 3.4 min on 16 vCPUs (AMD EPYC)."]}}